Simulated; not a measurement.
{"material": "amorphous La₀.₈Y₀.₂O₁.₅ on 4H-SiC", "family": "amorphous insulators on GaN and silicon carbide", "design": {"channel": "4H-SiC", "host": "La", "guest": "Y", "share": 0.2, "nitrogen": 0}, "what": "one periodic stack of partly crystallised La₀.₈Y₀.₂O₁.₅ and 4H-SiC(0001), with two interfaces", "formula": "La27Y7C120H24O63Si120", "method": "Quenched from the melt with the learned potential PET-MAD, and partly relaxed in r²SCAN with the channel's inner planes held. The barriers use this stack's line-up, HSE06 edges for the channel, and dielectric-dependent PBE0 edges for the vibrating glass. The channel is two mirrored halves, whose backs are capped with hydrogen and face each other across a gap.", "check_against_measurements": {"summary": "Barriers for holes were compared with 18 photoemission values from three groups, mostly of simple oxides on GaN. A change of insulator within one group's values was 0.63 eV off, against 1.03 eV for predicting no change, but among the metal oxides alone it was hardly better than predicting no change. Barriers for electrons failed the same check (1.6 eV off, no better than no change), and oxynitrides, the interface's own dipole and the other properties are unchecked.", "properties": {"barrier for holes": {"bar": "missed, with an error in a change of 0.63 eV, where 0.5 was allowed and predicting no change gives 1.03", "least_change_taken_as_resolved": "0.65 eV"}}, "failed": {"barrier for electrons": "an error in a change of 1.63 eV, against a bar of 0.50 and 1.60 for predicting no change"}}, "known_limit": "Against 12 measured cases on GaN and SiC, ten of this method's conduction edges were within about 0.8 eV, as often high as low. MgO's was about 3 eV too low, and that of an oxide of Al and Ti 1.5 eV too high. So a change in the barrier for electrons between insulators was no better than predicting none.", "caveats": ["By our own rule, a cell is partly crystallised if its cations' strongest Bragg peak is over half a perfect crystal's. Glassy ones have 0.15 to 0.4 of it, and some lie between.", "The hybrid's gaps of these glasses can miss those of real films by about 2 eV either way. Silica's is 9.9 eV against a measured 8.9 (Afanas'ev and Stesmans, 2000), and MgO's barriers on GaN are 2.3 eV for holes and 0.1 for electrons, against a measured 1.2 and 2.8 (Supardan and colleagues, 2019)."], "caution": "Some of these results are doubtful; see the notes after them.", "quench_ps": 13.8, "partly_crystallised": true, "strongest_bragg_peak_of_the_cations": 0.665, "barriers_ev": {"electrons": 0.824, "holes": 1.263}, "r2scan_gap_at_one_k_point_ev": 1.834, "largest_force_left_ev_angstrom": 0.532, "structure_from_learned_potential": {"lattice_angstrom": [[9.228, 5.328, 0.0], [-9.228, 5.328, 0.0], [0.0, 0.0, 46.267]], "sites_fractional": [["Si", 0.9964, 0.5001, 0.5938], ["Si", 0.164, 0.8304, 0.5936], ["Si", 0.9973, 0.003, 0.5931], ["Si", 0.1639, 0.3339, 0.5945], ["Si", 0.3347, 0.668, 0.5934], ["Si", 0.3321, 0.1656, 0.5928], ["Si", 0.4959, 0.4977, 0.5933], ["Si", 0.6676, 0.84, 0.5933], ["Si", 0.4994, 0.997, 0.5859], ["Si", 0.6603, 0.3281, 0.5927], ["Si", 0.8311, 0.6664, 0.5949], ["Si", 0.8307, 0.1681, 0.5919], ["C", 0.1659, 0.6659, 0.5796], ["C", 0.3294, 0.998, 0.5785], ["C", 0.1663, 0.168, 0.5796], ["C", 0.3308, 0.4995, 0.5795], ["C", 0.4993, 0.83, 0.5774], ["C", 0.497, 0.3321, 0.5788], ["C", 0.6653, 0.6681, 0.5806], ["C", 0.8326, 0.0022, 0.5783], ["C", 0.6653, 0.1673, 0.5771], ["C", 0.8287, 0.4987, 0.5799], ["C", 0.9978, 0.8331, 0.5801], ["C", 0.9992, 0.335, 0.5794], ["Si", 0.1663, 0.6662, 0.5385], ["Si", 0.3323, 0.9995, 0.5375], ["Si", 0.1666, 0.1673, 0.5385], ["Si", 0.3325, 0.4996, 0.5385], ["Si", 0.4999, 0.8323, 0.5372], ["Si", 0.4994, 0.3334, 0.5381], ["Si", 0.6667, 0.667, 0.5389], ["Si", 0.8334, 0.0002, 0.5379], ["Si", 0.6667, 0.1671, 0.5369], ["Si", 0.8325, 0.5001, 0.5387], ["Si", 0.9992, 0.8329, 0.5387], ["Si", 0.0004, 0.334, 0.5385], ["C", 0.1667, 0.5, 0.5244], ["C", 0.3333, 0.8333, 0.5244], ["C", 0.1667, 1.0, 0.5244], ["C", 0.3333, 0.3333, 0.5244], ["C", 0.5, 0.6667, 0.5244], ["C", 0.5, 0.1667, 0.5244], ["C", 0.6667, 0.5, 0.5244], ["C", 0.8333, 0.8333, 0.5244], ["C", 0.6667, 1.0, 0.5244], ["C", 0.8333, 0.3333, 0.5244], ["C", 0.0, 0.6667, 0.5244], ["C", 0.0, 0.1667, 0.5244], ["Si", 0.1667, 0.5, 0.4835], ["Si", 0.3333, 0.8333, 0.4835], ["Si", 0.1667, 1.0, 0.4835], ["Si", 0.3333, 0.3333, 0.4835], ["Si", 0.5, 0.6667, 0.4835], ["Si", 0.5, 0.1667, 0.4835], ["Si", 0.6667, 0.5, 0.4835], ["Si", 0.8333, 0.8333, 0.4835], ["Si", 0.6667, 1.0, 0.4835], ["Si", 0.8333, 0.3333, 0.4835], ["Si", 0.0, 0.6667, 0.4835], ["Si", 0.0, 0.1667, 0.4835], ["C", 0.1667, 0.6667, 0.4698], ["C", 0.3333, 0.0, 0.4698], ["C", 0.1667, 0.1667, 0.4698], ["C", 0.3333, 0.5, 0.4698], ["C", 0.5, 0.8333, 0.4698], ["C", 0.5, 0.3333, 0.4698], ["C", 0.6667, 0.6667, 0.4698], ["C", 0.8333, 0.0, 0.4698], ["C", 0.6667, 0.1667, 0.4698], ["C", 0.8333, 0.5, 0.4698], ["C", 0.0, 0.8333, 0.4698], ["C", 0.0, 0.3333, 0.4698], ["Si", 0.1667, 0.6667, 0.429], ["Si", 0.3333, 0.0, 0.429], ["Si", 0.1667, 0.1667, 0.429], ["Si", 0.3333, 0.5, 0.429], ["Si", 0.5, 0.8333, 0.429], ["Si", 0.5, 0.3333, 0.429], ["Si", 0.6667, 0.6667, 0.429], ["Si", 0.8333, 0.0, 0.429], ["Si", 0.6667, 0.1667, 0.429], ["Si", 0.8333, 0.5, 0.429], ["Si", 0.0, 0.8333, 0.429], ["Si", 0.0, 0.3333, 0.429], ["C", 1.0, 0.5, 0.4156], ["C", 0.1667, 0.8333, 0.4156], ["C", 0.0, 0.0, 0.4156], ["C", 0.1667, 0.3333, 0.4156], ["C", 0.3333, 0.6667, 0.4156], ["C", 0.3333, 0.1667, 0.4156], ["C", 0.5, 0.5, 0.4156], ["C", 0.6667, 0.8333, 0.4156], ["C", 0.5, 1.0, 0.4156], ["C", 0.6667, 0.3333, 0.4156], ["C", 0.8333, 0.6667, 0.4156], ["C", 0.8333, 0.1667, 0.4156], ["Si", 1.0, 0.5, 0.3746], ["Si", 0.1667, 0.8333, 0.3746], ["Si", 0.0, 0.0, 0.3746], ["Si", 0.1667, 0.3333, 0.3746], ["Si", 0.3333, 0.6667, 0.3746], ["Si", 0.3333, 0.1667, 0.3746], ["Si", 0.5, 0.5, 0.3746], ["Si", 0.6667, 0.8333, 0.3746], ["Si", 0.5, 1.0, 0.3746], ["Si", 0.6667, 0.3333, 0.3746], ["Si", 0.8333, 0.6667, 0.3746], ["Si", 0.8333, 0.1667, 0.3746], ["C", 0.1667, 0.6667, 0.361], ["C", 0.3333, 0.0, 0.361], ["C", 0.1667, 0.1667, 0.361], ["C", 0.3333, 0.5, 0.361], ["C", 0.5, 0.8333, 0.361], ["C", 0.5, 0.3333, 0.361], ["C", 0.6667, 0.6667, 0.361], ["C", 0.8333, 0.0, 0.361], ["C", 0.6667, 0.1667, 0.361], ["C", 0.8333, 0.5, 0.361], ["C", 0.0, 0.8333, 0.361], ["C", 0.0, 0.3333, 0.361], ["H", 0.1667, 0.6667, 0.3379], ["H", 0.3333, 0.0, 0.3379], ["H", 0.1667, 0.1667, 0.3379], ["H", 0.3333, 0.5, 0.3379], ["H", 0.5, 0.8333, 0.3379], ["H", 0.5, 0.3333, 0.3379], ["H", 0.6667, 0.6667, 0.3379], ["H", 0.8333, 0.0, 0.3379], ["H", 0.6667, 0.1667, 0.3379], ["H", 0.8333, 0.5, 0.3379], ["H", 0.0, 0.8333, 0.3379], ["H", 0.0, 0.3333, 0.3379], ["Si", 0.0025, 0.5014, 0.0019], ["Si", 0.1726, 0.8366, 0.9996], ["Si", 0.0035, 0.0026, 0.9984], ["Si", 0.1729, 0.3362, 0.9987], ["Si", 0.337, 0.668, 0.9991], ["Si", 0.3361, 0.1668, 0.9994], ["Si", 0.5044, 0.4999, 0.9997], ["Si", 0.6673, 0.8335, 0.9998], ["Si", 0.5041, 0.0046, 0.0002], ["Si", 0.6687, 0.3363, 0.0002], ["Si", 0.8415, 0.6715, 0.9989], ["Si", 0.837, 0.1682, 0.9991], ["C", 0.1708, 0.6688, 0.0135], ["C", 0.3368, 0.0015, 0.014], ["C", 0.1687, 0.1681, 0.013], ["C", 0.3376, 0.5023, 0.0132], ["C", 0.5016, 0.8351, 0.0135], ["C", 0.502, 0.3337, 0.0139], ["C", 0.6716, 0.6682, 0.0131], ["C", 0.8358, 0.0013, 0.0128], ["C", 0.672, 0.1704, 0.0135], ["C", 0.8358, 0.5027, 0.0137], ["C", 0.0054, 0.8374, 0.0131], ["C", 0.0037, 0.3334, 0.0131], ["Si", 0.1672, 0.6668, 0.0544], ["Si", 0.3337, 0.0002, 0.0544], ["Si", 0.1668, 0.1668, 0.0538], ["Si", 0.3341, 0.5003, 0.054], ["Si", 0.4999, 0.8334, 0.0542], ["Si", 0.5, 0.3332, 0.0543], ["Si", 0.6676, 0.6669, 0.054], ["Si", 0.8339, 0.0003, 0.0539], ["Si", 0.6676, 0.1672, 0.0543], ["Si", 0.8337, 0.5006, 0.0545], ["Si", 0.001, 0.8344, 0.054], ["Si", 0.0006, 0.3333, 0.0542], ["C", 0.1667, 0.5, 0.0679], ["C", 0.3333, 0.8333, 0.0679], ["C", 0.1667, 1.0, 0.0679], ["C", 0.3333, 0.3333, 0.0679], ["C", 0.5, 0.6667, 0.0679], ["C", 0.5, 0.1667, 0.0679], ["C", 0.6667, 0.5, 0.0679], ["C", 0.8333, 0.8333, 0.0679], ["C", 0.6667, 1.0, 0.0679], ["C", 0.8333, 0.3333, 0.0679], ["C", 0.0, 0.6667, 0.0679], ["C", 0.0, 0.1667, 0.0679], ["Si", 0.1667, 0.5, 0.1088], ["Si", 0.3333, 0.8333, 0.1088], ["Si", 0.1667, 1.0, 0.1088], ["Si", 0.3333, 0.3333, 0.1088], ["Si", 0.5, 0.6667, 0.1088], ["Si", 0.5, 0.1667, 0.1088], ["Si", 0.6667, 0.5, 0.1088], ["Si", 0.8333, 0.8333, 0.1088], ["Si", 0.6667, 1.0, 0.1088], ["Si", 0.8333, 0.3333, 0.1088], ["Si", 0.0, 0.6667, 0.1088], ["Si", 0.0, 0.1667, 0.1088], ["C", 0.1667, 0.6667, 0.1225], ["C", 0.3333, 0.0, 0.1225], ["C", 0.1667, 0.1667, 0.1225], ["C", 0.3333, 0.5, 0.1225], ["C", 0.5, 0.8333, 0.1225], ["C", 0.5, 0.3333, 0.1225], ["C", 0.6667, 0.6667, 0.1225], ["C", 0.8333, 0.0, 0.1225], ["C", 0.6667, 0.1667, 0.1225], ["C", 0.8333, 0.5, 0.1225], ["C", 0.0, 0.8333, 0.1225], ["C", 0.0, 0.3333, 0.1225], ["Si", 0.1667, 0.6667, 0.1633], ["Si", 0.3333, 0.0, 0.1633], ["Si", 0.1667, 0.1667, 0.1633], ["Si", 0.3333, 0.5, 0.1633], ["Si", 0.5, 0.8333, 0.1633], ["Si", 0.5, 0.3333, 0.1633], ["Si", 0.6667, 0.6667, 0.1633], ["Si", 0.8333, 0.0, 0.1633], ["Si", 0.6667, 0.1667, 0.1633], ["Si", 0.8333, 0.5, 0.1633], ["Si", 0.0, 0.8333, 0.1633], ["Si", 0.0, 0.3333, 0.1633], ["C", 1.0, 0.5, 0.1767], ["C", 0.1667, 0.8333, 0.1767], ["C", 0.0, 0.0, 0.1767], ["C", 0.1667, 0.3333, 0.1767], ["C", 0.3333, 0.6667, 0.1767], ["C", 0.3333, 0.1667, 0.1767], ["C", 0.5, 0.5, 0.1767], ["C", 0.6667, 0.8333, 0.1767], ["C", 0.5, 1.0, 0.1767], ["C", 0.6667, 0.3333, 0.1767], ["C", 0.8333, 0.6667, 0.1767], ["C", 0.8333, 0.1667, 0.1767], ["Si", 1.0, 0.5, 0.2177], ["Si", 0.1667, 0.8333, 0.2177], ["Si", 0.0, 0.0, 0.2177], ["Si", 0.1667, 0.3333, 0.2177], ["Si", 0.3333, 0.6667, 0.2177], ["Si", 0.3333, 0.1667, 0.2177], ["Si", 0.5, 0.5, 0.2177], ["Si", 0.6667, 0.8333, 0.2177], ["Si", 0.5, 1.0, 0.2177], ["Si", 0.6667, 0.3333, 0.2177], ["Si", 0.8333, 0.6667, 0.2177], ["Si", 0.8333, 0.1667, 0.2177], ["C", 0.1667, 0.6667, 0.2313], ["C", 0.3333, 0.0, 0.2313], ["C", 0.1667, 0.1667, 0.2313], ["C", 0.3333, 0.5, 0.2313], ["C", 0.5, 0.8333, 0.2313], ["C", 0.5, 0.3333, 0.2313], ["C", 0.6667, 0.6667, 0.2313], ["C", 0.8333, 0.0, 0.2313], ["C", 0.6667, 0.1667, 0.2313], ["C", 0.8333, 0.5, 0.2313], ["C", 0.0, 0.8333, 0.2313], ["C", 0.0, 0.3333, 0.2313], ["H", 0.1667, 0.6667, 0.2544], ["H", 0.3333, 0.0, 0.2544], ["H", 0.1667, 0.1667, 0.2544], ["H", 0.3333, 0.5, 0.2544], ["H", 0.5, 0.8333, 0.2544], ["H", 0.5, 0.3333, 0.2544], ["H", 0.6667, 0.6667, 0.2544], ["H", 0.8333, 0.0, 0.2544], ["H", 0.6667, 0.1667, 0.2544], ["H", 0.8333, 0.5, 0.2544], ["H", 0.0, 0.8333, 0.2544], ["H", 0.0, 0.3333, 0.2544], ["La", 0.4749, 0.037, 0.6486], ["O", 0.8123, 0.8573, 0.6779], ["O", 0.576, 0.6472, 0.843], ["O", 0.6947, 0.3393, 0.7454], ["Y", 0.5134, 0.6513, 0.9336], ["La", 0.127, 0.4838, 0.7953], ["O", 0.99, 0.5062, 0.6288], ["O", 0.657, 0.0984, 0.68], ["La", 0.6089, 0.6549, 0.7914], ["La", 0.1803, 0.6332, 0.6644], ["O", 0.5089, 0.4977, 0.9646], ["La", 0.8172, 0.8046, 0.8621], ["La", 0.8514, 0.8415, 0.7267], ["O", 0.3714, 0.8534, 0.8404], ["O", 0.6628, 0.8584, 0.6279], ["O", 0.5129, 0.0186, 0.9654], ["O", 0.4191, 0.8883, 0.7425], ["O", 0.2682, 0.9934, 0.8004], ["La", 0.375, 0.6621, 0.8563], ["O", 0.83, 0.8608, 0.8094], ["La", 0.9329, 0.5289, 0.7352], ["Y", 0.3781, 0.654, 0.7377], ["O", 0.8591, 0.6752, 0.964], ["O", 0.9656, 0.0119, 0.8936], ["La", 0.0702, 0.2286, 0.861], ["La", 0.5491, 0.4346, 0.733], ["O", 0.2808, 0.2341, 0.8621], ["Y", 0.6888, 0.1914, 0.9357], ["O", 0.6457, 0.3041, 0.6277], ["O", 0.3371, 0.6686, 0.9637], ["O", 0.3285, 0.4351, 0.755], ["O", 0.8332, 0.6651, 0.631], ["La", 0.2824, 0.2532, 0.9258], ["O", 0.7687, 0.5682, 0.8741], ["O", 0.2814, 0.0166, 0.9068], ["La", 0.0146, 0.7918, 0.7952], ["O", 0.4925, 0.4484, 0.9072], ["Y", 0.7894, 0.466, 0.6578], ["La", 0.7049, 0.3165, 0.7982], ["La", 0.9786, 0.5698, 0.8642], ["O", 0.5512, 0.2175, 0.8418], ["O", 0.5357, 0.4083, 0.7971], ["La", 0.8671, 0.0923, 0.6656], ["O", 0.0035, 0.7563, 0.7023], ["O", 0.3133, 0.8869, 0.6815], ["O", 0.3395, 0.1566, 0.6282], ["La", 0.5745, 0.6761, 0.6622], ["O", 0.1404, 0.6796, 0.7641], ["O", 0.6426, 0.0699, 0.785], ["O", 0.0928, 0.2363, 0.8071], ["O", 0.182, 0.8356, 0.9646], ["Y", 0.8177, 0.978, 0.9314], ["Y", 0.413, 0.8981, 0.7915], ["O", 0.9984, 0.0002, 0.9629], ["O", 0.1288, 0.3331, 0.9047], ["La", 0.3683, 0.8698, 0.928], ["O", 0.4869, 0.4874, 0.6284], ["O", 0.0961, 0.6873, 0.9094], ["O", 0.7393, 0.7539, 0.9143], ["O", 0.8153, 0.1695, 0.6262], ["O", 0.1769, 0.3438, 0.9637], ["La", 0.0967, 0.4821, 0.9331], ["La", 0.8844, 0.0894, 0.7794], ["O", 0.1488, 0.0765, 0.6839], ["O", 0.672, 0.3434, 0.9651], ["O", 0.6354, 0.9941, 0.913], ["La", 0.2319, 0.9463, 0.7228], ["O", 0.6075, 0.472, 0.6842], ["O", 0.8399, 0.1686, 0.9632], ["O", 0.818, 0.6488, 0.76], ["La", 0.5278, 0.4078, 0.8556], ["La", 0.7251, 0.5204, 0.9264], ["O", 0.3485, 0.5874, 0.691], ["O", 0.3881, 0.1828, 0.737], ["O", 0.3567, 0.6645, 0.9056], ["O", 0.9457, 0.4637, 0.6883], ["O", 0.8209, 0.0498, 0.7304], ["Y", 0.0224, 0.8719, 0.659], ["O", 0.1387, 0.4769, 0.8473], ["O", 0.3521, 0.6836, 0.6284], ["O", 0.6593, 0.83, 0.9647], ["La", 0.0483, 0.8605, 0.9272], ["O", 0.4014, 0.685, 0.792], ["O", 0.0547, 0.9888, 0.7597], ["La", 0.3025, 0.2931, 0.662], ["O", 0.3347, 0.1636, 0.9648], ["O", 0.5968, 0.698, 0.7383], ["La", 0.634, 0.1017, 0.7299], ["O", 0.9264, 0.528, 0.8147], ["O", 0.1707, 0.8337, 0.6289], ["La", 0.305, 0.02, 0.8537], ["O", 0.0365, 0.8112, 0.849], ["O", 0.848, 0.3862, 0.9122], ["O", 0.9274, 0.3306, 0.7706], ["O", 0.1636, 0.3321, 0.63], ["La", 0.2744, 0.2128, 0.7795], ["O", 0.9919, 0.0108, 0.628]]}, "structure_after_r2scan": {"lattice_angstrom": [[9.228, 5.328, 0.0], [-9.228, 5.328, 0.0], [0.0, 0.0, 46.267]], "sites_fractional": [["Si", 0.9937, 0.4995, 0.5928], ["Si", 0.1595, 0.8283, 0.5928], ["Si", 0.9978, 0.0036, 0.5942], ["Si", 0.1644, 0.3362, 0.5948], ["Si", 0.3313, 0.6693, 0.5932], ["Si", 0.3333, 0.1659, 0.5924], ["Si", 0.4945, 0.4965, 0.5931], ["Si", 0.6671, 0.8399, 0.5938], ["Si", 0.5005, 0.0014, 0.5818], ["Si", 0.6593, 0.3298, 0.5922], ["Si", 0.8282, 0.6648, 0.5944], ["Si", 0.8332, 0.1694, 0.592], ["C", 0.1637, 0.6656, 0.5791], ["C", 0.3294, 0.9969, 0.5784], ["C", 0.1662, 0.1687, 0.5802], ["C", 0.3307, 0.5019, 0.5797], ["C", 0.4989, 0.833, 0.5781], ["C", 0.4963, 0.3323, 0.5782], ["C", 0.6632, 0.668, 0.5806], ["C", 0.8326, 0.002, 0.5789], ["C", 0.6666, 0.1684, 0.5772], ["C", 0.8275, 0.499, 0.5791], ["C", 0.9957, 0.8335, 0.5801], ["C", 0.9996, 0.3356, 0.5791], ["Si", 0.1654, 0.6655, 0.5383], ["Si", 0.3316, 0.9992, 0.5368], ["Si", 0.1665, 0.1679, 0.5389], ["Si", 0.332, 0.4997, 0.5387], ["Si", 0.4999, 0.832, 0.5369], ["Si", 0.4993, 0.334, 0.538], ["Si", 0.6667, 0.6671, 0.539], ["Si", 0.8339, 0.0, 0.5384], ["Si", 0.6678, 0.168, 0.5365], ["Si", 0.8321, 0.5003, 0.5384], ["Si", 0.9983, 0.8326, 0.5388], ["Si", 0.0009, 0.3339, 0.5385], ["C", 0.1667, 0.5, 0.5244], ["C", 0.3333, 0.8333, 0.5244], ["C", 0.1667, 1.0, 0.5244], ["C", 0.3333, 0.3333, 0.5244], ["C", 0.5, 0.6667, 0.5244], ["C", 0.5, 0.1667, 0.5244], ["C", 0.6667, 0.5, 0.5244], ["C", 0.8333, 0.8333, 0.5244], ["C", 0.6667, 1.0, 0.5244], ["C", 0.8333, 0.3333, 0.5244], ["C", 0.0, 0.6667, 0.5244], ["C", 0.0, 0.1667, 0.5244], ["Si", 0.1667, 0.5, 0.4835], ["Si", 0.3333, 0.8333, 0.4835], ["Si", 0.1667, 1.0, 0.4835], ["Si", 0.3333, 0.3333, 0.4835], ["Si", 0.5, 0.6667, 0.4835], ["Si", 0.5, 0.1667, 0.4835], ["Si", 0.6667, 0.5, 0.4835], ["Si", 0.8333, 0.8333, 0.4835], ["Si", 0.6667, 1.0, 0.4835], ["Si", 0.8333, 0.3333, 0.4835], ["Si", 0.0, 0.6667, 0.4835], ["Si", 0.0, 0.1667, 0.4835], ["C", 0.1667, 0.6667, 0.4698], ["C", 0.3333, 0.0, 0.4698], ["C", 0.1667, 0.1667, 0.4698], ["C", 0.3333, 0.5, 0.4698], ["C", 0.5, 0.8333, 0.4698], ["C", 0.5, 0.3333, 0.4698], ["C", 0.6667, 0.6667, 0.4698], ["C", 0.8333, 0.0, 0.4698], ["C", 0.6667, 0.1667, 0.4698], ["C", 0.8333, 0.5, 0.4698], ["C", 0.0, 0.8333, 0.4698], ["C", 0.0, 0.3333, 0.4698], ["Si", 0.1667, 0.6667, 0.429], ["Si", 0.3333, 0.0, 0.429], ["Si", 0.1667, 0.1667, 0.429], ["Si", 0.3333, 0.5, 0.429], ["Si", 0.5, 0.8333, 0.429], ["Si", 0.5, 0.3333, 0.429], ["Si", 0.6667, 0.6667, 0.429], ["Si", 0.8333, 0.0, 0.429], ["Si", 0.6667, 0.1667, 0.429], ["Si", 0.8333, 0.5, 0.429], ["Si", 0.0, 0.8333, 0.429], ["Si", 0.0, 0.3333, 0.429], ["C", 1.0, 0.5, 0.4156], ["C", 0.1667, 0.8333, 0.4156], ["C", 0.0, 0.0, 0.4156], ["C", 0.1667, 0.3333, 0.4156], ["C", 0.3333, 0.6667, 0.4156], ["C", 0.3333, 0.1667, 0.4156], ["C", 0.5, 0.5, 0.4156], ["C", 0.6667, 0.8333, 0.4156], ["C", 0.5, 1.0, 0.4156], ["C", 0.6667, 0.3333, 0.4156], ["C", 0.8333, 0.6667, 0.4156], ["C", 0.8333, 0.1667, 0.4156], ["Si", 1.0, 0.5, 0.3746], ["Si", 0.1667, 0.8333, 0.3746], ["Si", 0.0, 0.0, 0.3746], ["Si", 0.1667, 0.3333, 0.3746], ["Si", 0.3333, 0.6667, 0.3746], ["Si", 0.3333, 0.1667, 0.3746], ["Si", 0.5, 0.5, 0.3746], ["Si", 0.6667, 0.8333, 0.3746], ["Si", 0.5, 1.0, 0.3746], ["Si", 0.6667, 0.3333, 0.3746], ["Si", 0.8333, 0.6667, 0.3746], ["Si", 0.8333, 0.1667, 0.3746], ["C", 0.1667, 0.6667, 0.361], ["C", 0.3333, 0.0, 0.361], ["C", 0.1667, 0.1667, 0.361], ["C", 0.3333, 0.5, 0.361], ["C", 0.5, 0.8333, 0.361], ["C", 0.5, 0.3333, 0.361], ["C", 0.6667, 0.6667, 0.361], ["C", 0.8333, 0.0, 0.361], ["C", 0.6667, 0.1667, 0.361], ["C", 0.8333, 0.5, 0.361], ["C", 0.0, 0.8333, 0.361], ["C", 0.0, 0.3333, 0.361], ["H", 0.1667, 0.6667, 0.3379], ["H", 0.3333, 0.0, 0.3379], ["H", 0.1667, 0.1667, 0.3379], ["H", 0.3333, 0.5, 0.3379], ["H", 0.5, 0.8333, 0.3379], ["H", 0.5, 0.3333, 0.3379], ["H", 0.6667, 0.6667, 0.3379], ["H", 0.8333, 0.0, 0.3379], ["H", 0.6667, 0.1667, 0.3379], ["H", 0.8333, 0.5, 0.3379], ["H", 0.0, 0.8333, 0.3379], ["H", 0.0, 0.3333, 0.3379], ["Si", 0.0006, 0.5006, 0.0083], ["Si", 0.1709, 0.8369, 0.9992], ["Si", 0.0023, 0.0015, 0.9981], ["Si", 0.1741, 0.3355, 0.9983], ["Si", 0.3374, 0.6663, 0.999], ["Si", 0.3355, 0.1662, 0.9994], ["Si", 0.5044, 0.4986, 0.9997], ["Si", 0.6656, 0.8314, 0.9996], ["Si", 0.5015, 0.002, 0.0], ["Si", 0.666, 0.3324, 0.0003], ["Si", 0.8399, 0.671, 0.9989], ["Si", 0.8334, 0.1644, 0.9989], ["C", 0.1696, 0.6677, 0.0132], ["C", 0.3352, 0.0002, 0.0139], ["C", 0.1676, 0.1674, 0.0127], ["C", 0.3371, 0.5009, 0.0131], ["C", 0.5003, 0.8336, 0.0134], ["C", 0.5015, 0.3326, 0.0139], ["C", 0.671, 0.6672, 0.0131], ["C", 0.8346, 0.9998, 0.0126], ["C", 0.6702, 0.1679, 0.0135], ["C", 0.8336, 0.5011, 0.0139], ["C", 0.0041, 0.8363, 0.0129], ["C", 0.0024, 0.3326, 0.0124], ["Si", 0.168, 0.6677, 0.055], ["Si", 0.3333, 0.0003, 0.0541], ["Si", 0.1671, 0.1666, 0.0536], ["Si", 0.3346, 0.5, 0.0539], ["Si", 0.5001, 0.833, 0.054], ["Si", 0.4997, 0.3326, 0.0542], ["Si", 0.6676, 0.6671, 0.0539], ["Si", 0.8331, 0.9995, 0.0537], ["Si", 0.6666, 0.1661, 0.0541], ["Si", 0.8324, 0.5003, 0.0552], ["Si", 0.0007, 0.8348, 0.0538], ["Si", 0.0002, 0.3323, 0.0548], ["C", 0.1667, 0.5, 0.0679], ["C", 0.3333, 0.8333, 0.0679], ["C", 0.1667, 1.0, 0.0679], ["C", 0.3333, 0.3333, 0.0679], ["C", 0.5, 0.6667, 0.0679], ["C", 0.5, 0.1667, 0.0679], ["C", 0.6667, 0.5, 0.0679], ["C", 0.8333, 0.8333, 0.0679], ["C", 0.6667, 1.0, 0.0679], ["C", 0.8333, 0.3333, 0.0679], ["C", 0.0, 0.6667, 0.0679], ["C", 0.0, 0.1667, 0.0679], ["Si", 0.1667, 0.5, 0.1088], ["Si", 0.3333, 0.8333, 0.1088], ["Si", 0.1667, 1.0, 0.1088], ["Si", 0.3333, 0.3333, 0.1088], ["Si", 0.5, 0.6667, 0.1088], ["Si", 0.5, 0.1667, 0.1088], ["Si", 0.6667, 0.5, 0.1088], ["Si", 0.8333, 0.8333, 0.1088], ["Si", 0.6667, 1.0, 0.1088], ["Si", 0.8333, 0.3333, 0.1088], ["Si", 0.0, 0.6667, 0.1088], ["Si", 0.0, 0.1667, 0.1088], ["C", 0.1667, 0.6667, 0.1225], ["C", 0.3333, 0.0, 0.1225], ["C", 0.1667, 0.1667, 0.1225], ["C", 0.3333, 0.5, 0.1225], ["C", 0.5, 0.8333, 0.1225], ["C", 0.5, 0.3333, 0.1225], ["C", 0.6667, 0.6667, 0.1225], ["C", 0.8333, 0.0, 0.1225], ["C", 0.6667, 0.1667, 0.1225], ["C", 0.8333, 0.5, 0.1225], ["C", 0.0, 0.8333, 0.1225], ["C", 0.0, 0.3333, 0.1225], ["Si", 0.1667, 0.6667, 0.1633], ["Si", 0.3333, 0.0, 0.1633], ["Si", 0.1667, 0.1667, 0.1633], ["Si", 0.3333, 0.5, 0.1633], ["Si", 0.5, 0.8333, 0.1633], ["Si", 0.5, 0.3333, 0.1633], ["Si", 0.6667, 0.6667, 0.1633], ["Si", 0.8333, 0.0, 0.1633], ["Si", 0.6667, 0.1667, 0.1633], ["Si", 0.8333, 0.5, 0.1633], ["Si", 0.0, 0.8333, 0.1633], ["Si", 0.0, 0.3333, 0.1633], ["C", 1.0, 0.5, 0.1767], ["C", 0.1667, 0.8333, 0.1767], ["C", 0.0, 0.0, 0.1767], ["C", 0.1667, 0.3333, 0.1767], ["C", 0.3333, 0.6667, 0.1767], ["C", 0.3333, 0.1667, 0.1767], ["C", 0.5, 0.5, 0.1767], ["C", 0.6667, 0.8333, 0.1767], ["C", 0.5, 1.0, 0.1767], ["C", 0.6667, 0.3333, 0.1767], ["C", 0.8333, 0.6667, 0.1767], ["C", 0.8333, 0.1667, 0.1767], ["Si", 1.0, 0.5, 0.2177], ["Si", 0.1667, 0.8333, 0.2177], ["Si", 0.0, 0.0, 0.2177], ["Si", 0.1667, 0.3333, 0.2177], ["Si", 0.3333, 0.6667, 0.2177], ["Si", 0.3333, 0.1667, 0.2177], ["Si", 0.5, 0.5, 0.2177], ["Si", 0.6667, 0.8333, 0.2177], ["Si", 0.5, 1.0, 0.2177], ["Si", 0.6667, 0.3333, 0.2177], ["Si", 0.8333, 0.6667, 0.2177], ["Si", 0.8333, 0.1667, 0.2177], ["C", 0.1667, 0.6667, 0.2313], ["C", 0.3333, 0.0, 0.2313], ["C", 0.1667, 0.1667, 0.2313], ["C", 0.3333, 0.5, 0.2313], ["C", 0.5, 0.8333, 0.2313], ["C", 0.5, 0.3333, 0.2313], ["C", 0.6667, 0.6667, 0.2313], ["C", 0.8333, 0.0, 0.2313], ["C", 0.6667, 0.1667, 0.2313], ["C", 0.8333, 0.5, 0.2313], ["C", 0.0, 0.8333, 0.2313], ["C", 0.0, 0.3333, 0.2313], ["H", 0.1667, 0.6667, 0.2544], ["H", 0.3333, 0.0, 0.2544], ["H", 0.1667, 0.1667, 0.2544], ["H", 0.3333, 0.5, 0.2544], ["H", 0.5, 0.8333, 0.2544], ["H", 0.5, 0.3333, 0.2544], ["H", 0.6667, 0.6667, 0.2544], ["H", 0.8333, 0.0, 0.2544], ["H", 0.6667, 0.1667, 0.2544], ["H", 0.8333, 0.5, 0.2544], ["H", 0.0, 0.8333, 0.2544], ["H", 0.0, 0.3333, 0.2544], ["La", 0.406, 0.9502, 0.6501], ["O", 0.8057, 0.8439, 0.6777], ["O", 0.5559, 0.623, 0.843], ["O", 0.6668, 0.3142, 0.7435], ["Y", 0.5065, 0.6436, 0.9339], ["La", 0.1214, 0.4625, 0.7919], ["O", 0.9849, 0.5056, 0.6277], ["O", 0.6053, 0.0393, 0.6794], ["La", 0.5702, 0.6324, 0.7907], ["La", 0.1592, 0.5524, 0.6634], ["O", 0.51, 0.4962, 0.9647], ["La", 0.7959, 0.7872, 0.862], ["La", 0.8272, 0.8143, 0.727], ["O", 0.3666, 0.8522, 0.845], ["O", 0.6563, 0.8541, 0.6286], ["O", 0.5088, 0.0137, 0.9651], ["O", 0.4042, 0.8802, 0.7464], ["O", 0.2436, 0.9633, 0.7997], ["La", 0.3579, 0.6465, 0.856], ["O", 0.8051, 0.8395, 0.808], ["La", 0.9101, 0.5008, 0.7321], ["Y", 0.3503, 0.6425, 0.7336], ["O", 0.8565, 0.6678, 0.964], ["O", 0.956, 0.003, 0.8928], ["La", 0.0573, 0.2176, 0.8597], ["La", 0.5262, 0.4198, 0.7325], ["O", 0.2673, 0.2226, 0.8583], ["Y", 0.6839, 0.184, 0.9359], ["O", 0.6457, 0.3069, 0.6266], ["O", 0.3331, 0.6652, 0.9636], ["O", 0.3145, 0.4409, 0.7598], ["O", 0.8251, 0.6587, 0.6303], ["La", 0.2703, 0.2394, 0.9257], ["O", 0.757, 0.5534, 0.8732], ["O", 0.2714, 0.0107, 0.9069], ["La", 0.9824, 0.7742, 0.7956], ["O", 0.4838, 0.4298, 0.9072], ["Y", 0.7838, 0.4563, 0.6567], ["La", 0.6978, 0.313, 0.7954], ["La", 0.9697, 0.5602, 0.8628], ["O", 0.5241, 0.1943, 0.8361], ["O", 0.5173, 0.3926, 0.7948], ["La", 0.8253, 0.0659, 0.6653], ["O", 0.9792, 0.7345, 0.7022], ["O", 0.2832, 0.8044, 0.6848], ["O", 0.341, 0.1475, 0.6271], ["La", 0.5736, 0.6588, 0.6627], ["O", 0.1388, 0.6128, 0.7504], ["O", 0.6389, 0.0612, 0.7856], ["O", 0.0771, 0.2168, 0.8056], ["O", 0.1779, 0.8305, 0.9643], ["Y", 0.8124, 0.9712, 0.9312], ["Y", 0.4152, 0.9013, 0.796], ["O", 0.9963, 0.9977, 0.9624], ["O", 0.1253, 0.3299, 0.9032], ["La", 0.3624, 0.864, 0.9275], ["O", 0.4831, 0.4799, 0.6281], ["O", 0.0876, 0.6794, 0.9082], ["O", 0.7316, 0.7442, 0.9142], ["O", 0.8241, 0.1784, 0.6262], ["O", 0.1737, 0.3424, 0.9633], ["La", 0.0934, 0.474, 0.9314], ["La", 0.8691, 0.0722, 0.7781], ["O", 0.1886, 0.0414, 0.6815], ["O", 0.6762, 0.3411, 0.9653], ["O", 0.6294, 0.9861, 0.9134], ["La", 0.2129, 0.9207, 0.7239], ["O", 0.6132, 0.4703, 0.6849], ["O", 0.8385, 0.1661, 0.963], ["O", 0.7936, 0.6201, 0.7593], ["La", 0.5175, 0.3875, 0.8548], ["La", 0.7172, 0.5097, 0.9263], ["O", 0.3382, 0.5246, 0.6896], ["O", 0.3555, 0.17, 0.7375], ["O", 0.3474, 0.6533, 0.9061], ["O", 0.9227, 0.4151, 0.6861], ["O", 0.8055, 0.0324, 0.7288], ["Y", 0.0086, 0.8516, 0.6589], ["O", 0.1218, 0.4613, 0.8455], ["O", 0.3449, 0.694, 0.6284], ["O", 0.6561, 0.8244, 0.9646], ["La", 0.0368, 0.8483, 0.9271], ["O", 0.3801, 0.6813, 0.7989], ["O", 0.0337, 0.9599, 0.7584], ["La", 0.3013, 0.2731, 0.6615], ["O", 0.336, 0.1643, 0.9648], ["O", 0.5742, 0.6858, 0.7373], ["La", 0.6166, 0.0798, 0.73], ["O", 0.9204, 0.5266, 0.8123], ["O", 0.1628, 0.8311, 0.628], ["La", 0.2749, 0.9999, 0.854], ["O", 0.0163, 0.7993, 0.8487], ["O", 0.8433, 0.3774, 0.9122], ["O", 0.9057, 0.3103, 0.7697], ["O", 0.1678, 0.3436, 0.6306], ["La", 0.2655, 0.194, 0.7816], ["O", 0.9934, 0.009, 0.6294]]}, "definitions": "The barrier for holes is the channel's valence edge less the insulator's, and that for electrons is the insulator's conduction edge less the channel's. By our own rule, the glass's valence edge passes over one filled level for every 20 anions, which in oxides usually puts it 0.2 to 0.7 eV under the highest, and with nitrogen can put it further. Its conduction edge passes over up to as many empty levels that are spread over fewer than ten atoms.", "notes_on_the_results": {"caveats": ["Half or more of this design's stacks partly crystallised, so its mean barriers aren't those of a wholly amorphous insulator."]}, "run_times": ["r²SCAN and HSE06 on the channel's crystal (8 atoms): 8 s on 16 vCPUs (Intel Xeon).", "melt, quench and vibrations of the glass with PET-MAD, 6 runs (90 atoms): 1,531 to 1,682 s each on 4 vCPUs (AMD EPYC).", "r²SCAN relaxation of the glass in the DFT code, 6 runs (90 atoms): 115 to 492 s each on 16 vCPUs (AMD EPYC).", "levels of the glass in the DFT code, once with HSE06 and twice with dielectric-dependent PBE0, 6 runs (90 atoms): 257 to 524 s each on 16 vCPUs (AMD EPYC, Intel Xeon).", "melt and quench of the insulator on the channel with PET-MAD, 10 runs (265 atoms): 1,105 to 1,538 s each on 16 vCPUs (AMD EPYC).", "r²SCAN relaxation of the stack in the DFT code, 10 runs (361 atoms): 191 to 703 s each on 16 vCPUs (AMD EPYC, Intel Xeon)."]}